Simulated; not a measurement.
{"formula": "LaNb7O19", "space_group": "P321", "property": "electronic permittivity and Born charges", "method": {"name": "HSE06 perturbation theory, with the ions held, on the structure from r²SCAN", "program": "dft", "known_error": "In our tests of HSE06 on 19 crystals without moments, the electronic permittivity was typically 2% from the measured one, and at worst 35% too low."}, "notes": ["The indices and the reflectance, at normal incidence, hold well below the gap and above the vibrations, and the polarisability is by Clausius and Mossotti's relation. A single permittivity is a mean over directions, and the single index and the reflectance follow from the mean electronic permittivity. The principal indices are listed lowest first, and the birefringence is their spread.", "Tensors have x along a and y in the plane of a and b, and a Born tensor is that of the atom at its site's listed position, with a row for each direction of the field. An element's sites are numbered in the structure's order.", "The structure's stability wasn't tested in HSE06.", "The remaining notes are on the crystal's structure and ground state.", "The gap in r²SCAN is typically 20 to 30% too narrow, by our tests."], "caution": "The crystal's structure or ground state is in some doubt; see the notes after the results.", "structure": {"cell": {"a": 6.254, "c": 20.111}, "sites": [["La", "2d", "1/3", "2/3", 0.1537], ["Nb", "2d", "1/3", "2/3", 0.8414], ["Nb", "3e", 0.6448, 0, 0], ["Nb", "3f", 0.3591, 0, 0.5], ["Nb", "6g", 0.0004, 0.3591, 0.3124], ["O", "2d", "1/3", "2/3", 0.0226], ["O", "2d", "1/3", "2/3", 0.2854], ["O", "2d", "1/3", "2/3", 0.5111], ["O", "2d", "1/3", "2/3", 0.6821], ["O", "3e", 0.2429, 0, 0], ["O", "3f", 0.7569, 0, 0.5], ["O", "6g", -0.0002, 0.7545, 0.6928], ["O", "6g", 0.0349, 0.4132, 0.4032], ["O", "6g", 0.0537, 0.4287, 0.7908], ["O", "6g", 0.0575, 0.6207, 0.9058]], "relaxed_in": "r²SCAN", "starting_structure": "a measured one from the Crystallography Open Database"}, "values": {"electronic_permittivity": 5.29, "refractive_index": 2.3, "principal_refractive_indices": [2.288, 2.288, 2.326], "birefringence": 0.037, "reflectance_below_the_gap": 0.155, "electronic_polarisability_Å3_per_formula_unit": 47.9, "electronic_permittivity_tensor": [[5.24, 0, 0], [0, 5.24, 0], [0, 0, 5.41]], "born_charges_e": [{"site": "La", "mean": 4.35, "tensor": [[4.06, 0.22, 0], [-0.22, 4.06, 0], [0, 0, 4.92]]}, {"site": "Nb1", "mean": 7.57, "tensor": [[6.55, 0.15, 0], [-0.15, 6.55, 0], [0, 0, 9.6]]}, {"site": "Nb2", "mean": 7.42, "tensor": [[7.27, 0, 0], [0, 7.62, 1.05], [0, 0.53, 7.37]]}, {"site": "Nb3", "mean": 7.93, "tensor": [[7.46, 0, 0], [0, 8.12, -0.45], [0, 0.54, 8.21]]}, {"site": "Nb4", "mean": 7.4, "tensor": [[7.75, 0.14, 0.68], [0.14, 6.94, -0.14], [0.17, 0.45, 7.52]]}, {"site": "O1", "mean": -2.85, "tensor": [[-3.39, -0.17, 0], [0.17, -3.39, 0], [0, 0, -1.77]]}, {"site": "O2", "mean": -2.91, "tensor": [[-3.37, 0.21, 0], [-0.21, -3.37, 0], [0, 0, -1.99]]}, {"site": "O3", "mean": -3.11, "tensor": [[-4.0, 0.44, 0], [-0.44, -4.0, 0], [0, 0, -1.34]]}, {"site": "O4", "mean": -2.95, "tensor": [[-3.79, 0.36, 0], [-0.36, -3.79, 0], [0, 0, -1.26]]}, {"site": "O5", "mean": -3.04, "tensor": [[-2.15, 0, 0], [0, -6.01, 0.12], [0, -0.04, -0.96]]}, {"site": "O6", "mean": -3.05, "tensor": [[-2.28, 0, 0], [0, -5.79, 0.05], [0, -0.15, -1.1]]}, {"site": "O7", "mean": -2.98, "tensor": [[-4.94, -1.45, -0.02], [-1.31, -2.96, 0.15], [-0.15, 0.05, -1.04]]}, {"site": "O8", "mean": -2.93, "tensor": [[-1.22, -0.05, -0.28], [-0.02, -1.13, -0.16], [0.09, -0.11, -6.44]]}, {"site": "O9", "mean": -3.08, "tensor": [[-2.55, -1.11, -0.38], [-1.19, -2.18, -1.2], [-0.66, -1.41, -4.5]]}, {"site": "O10", "mean": -3.08, "tensor": [[-2.77, -0.53, 1.59], [-0.56, -1.46, -0.35], [1.54, -0.35, -5.03]]}]}, "ground_state": {"method": "r²SCAN", "program": "dft", "energy_above_hull_meV_per_atom": 0, "magnetic_order": "none"}, "notes_on_the_results": {"notes": ["The remaining notes are on the crystal's structure and ground state.", "In a separate calculation of its elastic constants at 0 K, a strain lowered the structure's energy, so it came out mechanically unstable. These values are for it undistorted."]}, "run_times": {"this_property": ["HSE06 single point (54 atoms, 9 k-points): 5.3 min on 16 vCPUs (Intel Xeon).", "HSE06 DFPT permittivity and Born charges with their ground state (54 atoms, 9 k-points): 53 min on 16 vCPUs (AMD EPYC).", "Together these used 16 vCPU-hours."]}}